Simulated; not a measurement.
{"material": "Sc on diamond(110)", "family": "contacts to diamond", "design": {"semiconductor": "diamond", "face": "(110)", "contact": "Sc", "termination": null}, "name": "Sc on diamond(110)", "semiconductor": "diamond", "semiconductor_face": "(110)", "contact": "Sc", "contact_structure": "hcp", "contact_space_group": "P6_3/mmc", "spin": "none, so any magnetic order is left out", "terminating_element": null, "segregated_element": null, "method": "Periodic cells of alternating semiconductor and contact, each with two interfaces and its own orientation of the contact, which takes the strain. The learned potential PET-MAD chose each cell's endings and arrangement. Our DFT code then relaxed all but the semiconductor's middle in r²SCAN (PAW, 480 eV). A barrier joins r²SCAN's Fermi level to the bulk's HSE06 band edges through the electrostatic potential in that middle, with spin–orbit coupling in the valence edge. It and the interface energy are means of the cell's two interfaces. The interface energy is against the bulk semiconductor and the strained contact, whose strain energy is the learned potential's, at the chemical potentials given, which are in the middle of any range that is left free, and against the pure element for any added atoms. That with no reservoir has each cell at the potentials that favour it least, of those that the two crystals allow. A relaxation has settled once its forces are under 0.12 eV/Å and the next step promises under 0.03 eV, or once they are under 0.35 eV/Å and two steps have gained under 0.03 eV.", "check_against_measurements": {"summary": "This method failed its comparison with measurements on such contacts. Against published hole barriers of 38 contacts on bare or terminated diamond, it was 0.62 eV off (root mean square), and 0.31 eV too high on average. The difference between two contacts or terminations was 0.66 eV off, which ties with the 0.67 eV of predicting none. Compounds and interface energies are unchecked. That comparison came before terminated faces were made to keep their order, and a rerun of most of those cases was no better. The calculated gap is 5.30 eV, against a measured 5.47 (as quoted by Baumann and Nemanich, Journal of Applied Physics 83, 2072, 1998). So these values are this method's, and aren't known to be a real contact's.", "properties": {}}, "notes": ["every interface is clean and at 0 K; the search lets the outer 3 to 4 Å of each crystal mix, which for a reactive metal can take up most or all of the contact, as that may be only 11 Å thick", "the search is short and can miss the lowest arrangement, and the barriers have no image lowering or band bending", "the k-mesh is shifted to leave out the zone's centre, so states at a band's very edge aren't sampled; a negative barrier means that the Fermi level lies in the band, and its size is rough", "VASP supplied the band edges' small steps from the k-mesh to the true extrema, and the spin–orbit shift"], "caution": "Some of these results are doubtful; see the notes after them.", "electron_barrier_eV": 4.3, "hole_barrier_eV": 1.0, "hse06_band_gap_eV": 5.3, "interface_energy_J_per_m2": 1.95, "interface_energy_with_no_reservoir_J_per_m2": 1.95, "values_are": "means over the cells", "cells_without_a_result": 0, "barrier_standard_error_eV": 0.1, "barrier_standard_error_is": "from the 0.14 eV by which such a contact's cells usually scatter", "chemical_potentials_against_the_elements_eV": {"C": 0.0, "Sc": 0.0}, "cells": [{"contact_face": "(10-10)", "contact_strains_percent": [7.0, -2.9], "area_angstrom2": 53.8, "formula": "C145Sc30", "electron_barrier_eV": 4.39, "hole_barrier_eV": 0.9, "interface_energy_J_per_m2": 1.85, "rough_electron_barriers_at_the_semiconductors_upper_and_lower_faces_from_the_field_in_its_middle_eV": [4.46, 4.33], "k_mesh": [4, 4, 1], "largest_force_eV_per_angstrom": 0.265, "relaxation_settled": true, "thickest_mixed_layer_angstrom": 1.7, "contact_atoms": 30, "contact_atoms_over_3.6_angstrom_from_the_semiconductors": 15, "structure_from_the_learned_potential": {"lattice_angstrom": [[5.035, 3.561, 0.0], [-5.035, 7.121, 0.0], [-2.574, -1.15, 28.432]], "species": ["Sc", "Sc", "Sc", "C", "Sc", "Sc", "Sc", "Sc", "Sc", "Sc", "C", "C", "C", "C", "C", "C", "C", "C", "C", "C", "C", "C", "C", "C", "C", "C", "C", "C", "C", "C", "C", "C", "C", "C", "C", "C", "C", "C", "C", "C", "C", "C", "C", "C", "C", "C", "C", "C", "C", "C", "C", "C", "C", "C", "C", "C", "C", "C", "C", "C", "C", "C", "C", "C", "C", "C", "C", "C", "C", "C", "C", "C", "C", "C", "C", "C", "C", "C", "C", "C", "C", "C", "C", "C", "C", "C", "C", "C", "C", "C", "C", "C", "C", "C", "C", "C", "C", "C", "C", "C", "C", "C", "C", "C", "C", "C", "C", "C", "C", "C", "C", "C", "C", "C", "C", "C", "C", "C", "C", "C", "C", "C", "C", "C", "C", "C", "C", "C", "C", "C", "C", "C", "C", "C", "C", "C", "C", "C", "C", "C", "C", "C", "C", "C", "C", "C", "C", "C", "C", "C", "C", "C", "C", "C", "Sc", "Sc", "Sc", "Sc", "Sc", "Sc", "Sc", "Sc", "Sc", "Sc", "Sc", "Sc", "Sc", "Sc", "Sc", "Sc", "Sc", "Sc", "Sc", "Sc", "Sc"], "cartesian_positions_angstrom": [[3.021, 4.541, -11.318], [-0.671, 5.536, -11.267], [-3.705, 6.852, -11.171], [-2.565, 5.199, -10.027], [1.773, 2.642, -8.894], [1.333, 5.718, -8.877], [0.538, 8.556, -8.788], [-1.739, 6.849, -8.663], [-1.324, 3.744, -8.653], [4.58, 4.183, -8.423], [-1.24, 8.898, -6.987], [0.018, 2.66, -6.978], [-0.001, 6.226, -6.946], [1.267, 1.789, -6.932], [2.56, 2.665, -6.917], [-1.266, 5.376, -6.934], [2.486, 6.243, -6.917], [0.036, 9.723, -6.91], [-1.293, 1.868, -6.914], [1.252, 5.37, -6.85], [-2.534, 6.171, -6.823], [-3.757, 5.352, -6.806], [-1.26, 7.994, -5.686], [0.01, 3.574, -5.693], [5.04, 3.578, -5.691], [-3.769, 8.015, -5.686], [3.773, 4.455, -5.689], [2.524, 3.568, -5.683], [-1.249, 4.446, -5.687], [1.261, 4.448, -5.671], [-0.005, 7.123, -5.676], [-2.524, 3.58, -5.664], [-2.52, 7.134, -5.649], [1.25, 7.982, -5.641], [0.003, 2.671, -4.424], [-1.259, 8.9, -4.421], [1.258, 1.783, -4.41], [-1.254, 1.782, -4.41], [2.522, 6.23, -4.412], [-1.259, 5.348, -4.409], [-0.01, 9.799, -4.413], [-0.002, 6.229, -4.411], [2.522, 2.674, -4.414], [1.259, 5.337, -4.398], [-2.525, 6.232, -4.391], [1.249, 8.9, -4.398], [-2.518, 7.121, -3.147], [1.259, 8.011, -3.147], [2.518, 3.561, -3.147], [-3.777, 8.011, -3.147], [0.0, 3.561, -3.147], [3.777, 4.451, -3.147], [0.0, 7.121, -3.147], [-1.259, 4.451, -3.147], [0.0, 0.0, -3.147], [-1.259, 8.011, -3.147], [-2.518, 3.561, -3.147], [1.259, 4.451, -3.147], [-1.259, 8.902, -1.888], [-2.518, 6.231, -1.888], [3.777, 5.341, -1.888], [2.518, 2.67, -1.888], [1.259, 5.341, -1.888], [0.0, 2.67, -1.888], [-3.777, 5.341, -1.888], [0.0, 6.231, -1.888], [1.259, 1.78, -1.888], [0.0, 9.792, -1.888], [-1.259, 5.341, -1.888], [2.518, 6.231, -1.888], [0.0, 0.0, -0.629], [-1.259, 8.011, -0.629], [0.0, 3.561, -0.629], [3.777, 4.451, -0.629], [-2.518, 3.561, -0.629], [1.259, 4.451, -0.629], [-2.518, 7.121, -0.629], [1.259, 8.011, -0.629], [2.518, 3.561, -0.629], [1.259, 0.89, -0.629], [0.0, 7.121, -0.629], [-1.259, 4.451, -0.629], [1.259, 1.78, 0.629], [0.0, 9.792, 0.629], [1.259, 5.341, 0.629], [0.0, 2.67, 0.629], [-1.259, 5.341, 0.629], [2.518, 6.231, 0.629], [-1.259, 8.902, 0.629], [-2.518, 6.231, 0.629], [-1.259, 1.78, 0.629], [2.518, 2.67, 0.629], [-3.777, 5.341, 0.629], [0.0, 6.231, 0.629], [2.518, 3.561, 1.888], [1.259, 0.89, 1.888], [-2.518, 3.561, 1.888], [1.259, 4.451, 1.888], [0.0, 7.121, 1.888], [-1.259, 4.451, 1.888], [0.0, 0.0, 1.888], [-1.259, 8.011, 1.888], [0.0, 3.561, 1.888], [3.777, 4.451, 1.888], [-2.518, 7.121, 1.888], [1.259, 8.011, 1.888], [-1.259, 1.78, 3.147], [2.518, 2.67, 3.147], [-1.259, 5.341, 3.147], [2.518, 6.231, 3.147], [-3.777, 5.341, 3.147], [0.0, 6.231, 3.147], [1.259, 1.78, 3.147], [0.0, 9.792, 3.147], [1.259, 5.341, 3.147], [0.0, 2.67, 3.147], [-1.259, 8.902, 3.147], [-2.518, 6.231, 3.147], [2.515, 3.56, 4.4], [3.771, 4.46, 4.403], [-2.52, 7.119, 4.386], [-1.253, 8.008, 4.409], [-3.787, 8.008, 4.414], [-5.044, 7.12, 4.405], [1.252, 4.452, 4.416], [-1.266, 4.45, 4.413], [-0.007, 3.562, 4.42], [1.262, 8.014, 4.418], [0.007, 7.122, 4.413], [-2.525, 3.55, 4.42], [2.515, 2.657, 5.653], [-2.515, 6.232, 5.643], [-1.255, 1.804, 5.661], [1.254, 1.786, 5.68], [-1.264, 8.916, 5.672], [0.002, 2.661, 5.686], [-1.254, 5.348, 5.682], [1.264, 8.916, 5.682], [0.001, 9.787, 5.678], [2.523, 6.229, 5.696], [-0.01, 6.234, 5.689], [1.253, 5.359, 5.699], [-2.534, 7.157, 6.815], [2.542, 3.59, 6.842], [3.768, 4.425, 6.845], [-1.29, 8.017, 6.908], [-0.002, 0.002, 6.91], [-1.242, 4.466, 6.927], [1.28, 4.368, 6.943], [-0.031, 7.182, 6.942], [-3.775, 7.989, 6.952], [1.274, 8.009, 6.945], [-2.497, 3.6, 6.948], [0.015, 3.552, 6.954], [1.201, 5.999, 8.48], [0.146, 8.852, 8.689], [1.872, 2.809, 8.708], [-1.958, 6.791, 8.726], [-0.348, 1.047, 8.751], [-1.271, 3.851, 8.96], [2.81, 5.153, 11.28], [-0.438, 6.318, 11.303], [-3.802, 7.533, 11.324], [-3.015, 4.569, 11.684], [0.353, 3.345, 11.745], [-1.304, 9.327, 11.657], [1.166, 5.718, 13.995], [-0.475, 1.017, 13.907], [-2.149, 6.928, 13.89], [0.345, 8.745, 14.455], [-1.375, 3.932, 14.484], [2.09, 2.743, 14.498], [-0.666, 6.282, 16.727], [2.944, 5.114, 16.654], [-3.85, 7.547, 16.726]]}, "structure_relaxed_in_r2scan": {"lattice_angstrom": [[5.035, 3.561, 0.0], [-5.035, 7.121, 0.0], [-2.801, -1.037, 28.364]], "species": ["Sc", "Sc", "Sc", "C", "Sc", "Sc", "Sc", "Sc", "Sc", "Sc", "C", "C", "C", "C", "C", "C", "C", "C", "C", "C", "C", "C", "C", "C", "C", "C", "C", "C", "C", "C", "C", "C", "C", "C", "C", "C", "C", "C", "C", "C", "C", "C", "C", "C", "C", "C", "C", "C", "C", "C", "C", "C", "C", "C", "C", "C", "C", "C", "C", "C", "C", "C", "C", "C", "C", "C", "C", "C", "C", "C", "C", "C", "C", "C", "C", "C", "C", "C", "C", "C", "C", "C", "C", "C", "C", "C", "C", "C", "C", "C", "C", "C", "C", "C", "C", "C", "C", "C", "C", "C", "C", "C", "C", "C", "C", "C", "C", "C", "C", "C", "C", "C", "C", "C", "C", "C", "C", "C", "C", "C", "C", "C", "C", "C", "C", "C", "C", "C", "C", "C", "C", "C", "C", "C", "C", "C", "C", "C", "C", "C", "C", "C", "C", "C", "C", "C", "C", "C", "C", "C", "C", "C", "C", "C", "Sc", "Sc", "Sc", "Sc", "Sc", "Sc", "Sc", "Sc", "Sc", "Sc", "Sc", "Sc", "Sc", "Sc", "Sc", "Sc", "Sc", "Sc", "Sc", "Sc", "Sc"], "cartesian_positions_angstrom": [[3.36, 4.448, -11.316], [-0.648, 5.239, -11.376], [-3.52, 6.695, -11.232], [-2.47, 5.061, -10.019], [2.239, 2.388, -8.966], [1.379, 5.421, -8.836], [0.636, 8.549, -8.799], [-1.56, 6.696, -8.682], [-1.334, 3.642, -8.588], [4.883, 4.314, -8.364], [-1.248, 8.91, -6.956], [0.023, 2.654, -6.911], [0.012, 6.216, -6.907], [1.275, 1.824, -6.906], [2.544, 2.661, -6.885], [-1.243, 5.357, -6.928], [2.495, 6.217, -6.885], [0.026, 9.726, -6.924], [-1.272, 1.878, -6.882], [1.257, 5.386, -6.799], [-2.537, 6.149, -6.821], [-3.756, 5.364, -6.794], [-1.263, 8.001, -5.696], [0.01, 3.577, -5.67], [5.042, 3.572, -5.69], [-3.764, 8.004, -5.684], [3.774, 4.441, -5.686], [2.524, 3.568, -5.679], [-1.252, 4.446, -5.673], [1.264, 4.439, -5.658], [-0.001, 7.132, -5.676], [-2.524, 3.581, -5.657], [-2.513, 7.136, -5.675], [1.256, 7.984, -5.645], [0.002, 2.667, -4.41], [-1.256, 8.906, -4.418], [1.265, 1.786, -4.411], [-1.256, 1.785, -4.409], [2.52, 6.228, -4.404], [-1.256, 5.342, -4.404], [0.003, 9.793, -4.414], [-0.002, 6.228, -4.408], [2.525, 2.674, -4.407], [1.261, 5.338, -4.395], [-2.518, 6.227, -4.401], [1.26, 8.904, -4.395], [-2.518, 7.121, -3.147], [1.259, 8.011, -3.147], [2.518, 3.561, -3.147], [-3.777, 8.011, -3.147], [0.0, 3.561, -3.147], [3.777, 4.451, -3.147], [0.0, 7.121, -3.147], [-1.259, 4.451, -3.147], [0.0, 0.0, -3.147], [-1.259, 8.011, -3.147], [-2.518, 3.561, -3.147], [1.259, 4.451, -3.147], [-1.259, 8.902, -1.888], [-2.518, 6.231, -1.888], [3.777, 5.341, -1.888], [2.518, 2.67, -1.888], [1.259, 5.341, -1.888], [0.0, 2.67, -1.888], [-3.777, 5.341, -1.888], [0.0, 6.231, -1.888], [1.259, 1.78, -1.888], [0.0, 9.792, -1.888], [-1.259, 5.341, -1.888], [2.518, 6.231, -1.888], [0.0, 0.0, -0.629], [-1.259, 8.011, -0.629], [0.0, 3.561, -0.629], [3.777, 4.451, -0.629], [-2.518, 3.561, -0.629], [1.259, 4.451, -0.629], [-2.518, 7.121, -0.629], [1.259, 8.011, -0.629], [2.518, 3.561, -0.629], [1.259, 0.89, -0.629], [0.0, 7.121, -0.629], [-1.259, 4.451, -0.629], [1.259, 1.78, 0.629], [0.0, 9.792, 0.629], [1.259, 5.341, 0.629], [0.0, 2.67, 0.629], [-1.259, 5.341, 0.629], [2.518, 6.231, 0.629], [-1.259, 8.902, 0.629], [-2.518, 6.231, 0.629], [-1.259, 1.78, 0.629], [2.518, 2.67, 0.629], [-3.777, 5.341, 0.629], [0.0, 6.231, 0.629], [2.518, 3.561, 1.888], [1.259, 0.89, 1.888], [-2.518, 3.561, 1.888], [1.259, 4.451, 1.888], [0.0, 7.121, 1.888], [-1.259, 4.451, 1.888], [0.0, 0.0, 1.888], [-1.259, 8.011, 1.888], [0.0, 3.561, 1.888], [3.777, 4.451, 1.888], [-2.518, 7.121, 1.888], [1.259, 8.011, 1.888], [-1.259, 1.78, 3.147], [2.518, 2.67, 3.147], [-1.259, 5.341, 3.147], [2.518, 6.231, 3.147], [-3.777, 5.341, 3.147], [0.0, 6.231, 3.147], [1.259, 1.78, 3.147], [0.0, 9.792, 3.147], [1.259, 5.341, 3.147], [0.0, 2.67, 3.147], [-1.259, 8.902, 3.147], [-2.518, 6.231, 3.147], [2.514, 3.568, 4.39], [3.773, 4.452, 4.403], [-2.521, 7.125, 4.389], [-1.262, 8.013, 4.405], [-3.783, 8.013, 4.407], [-5.036, 7.126, 4.4], [1.255, 4.451, 4.418], [-1.26, 4.454, 4.415], [-0.004, 3.568, 4.409], [1.252, 8.012, 4.415], [-0.005, 7.129, 4.407], [-2.522, 3.568, 4.407], [2.512, 2.657, 5.638], [-2.528, 6.23, 5.649], [-1.264, 1.8, 5.671], [1.246, 1.796, 5.67], [-1.272, 8.926, 5.656], [-0.015, 2.66, 5.678], [-1.258, 5.359, 5.681], [1.257, 8.918, 5.671], [-0.008, 9.791, 5.666], [2.521, 6.238, 5.683], [-0.007, 6.232, 5.689], [1.259, 5.359, 5.693], [-2.558, 7.181, 6.801], [2.539, 3.594, 6.805], [3.753, 4.411, 6.839], [-1.309, 8.01, 6.882], [-0.004, 0.006, 6.91], [-1.253, 4.472, 6.923], [1.267, 4.353, 6.929], [-0.047, 7.193, 6.921], [-3.794, 7.997, 6.918], [1.271, 8.008, 6.924], [-2.502, 3.606, 6.925], [0.007, 3.554, 6.91], [1.212, 6.028, 8.354], [0.018, 8.837, 8.58], [1.858, 2.833, 8.674], [-1.946, 6.579, 8.647], [-0.268, 1.008, 8.775], [-1.244, 3.71, 8.915], [2.716, 5.021, 11.284], [-0.381, 6.276, 11.237], [-3.653, 7.637, 11.32], [-2.997, 4.575, 11.68], [0.183, 3.334, 11.749], [-1.135, 9.328, 11.6], [1.13, 5.75, 14.026], [-0.484, 1.003, 13.812], [-2.029, 6.911, 13.858], [0.375, 8.839, 14.357], [-1.362, 3.865, 14.477], [2.097, 2.728, 14.324], [-0.965, 6.153, 16.847], [3.055, 5.069, 16.565], [-3.889, 7.539, 16.548]]}}, {"contact_face": "(10-10)", "contact_strains_percent": [7.0, -2.9], "area_angstrom2": 35.9, "formula": "C96Sc20", "electron_barrier_eV": 4.2, "hole_barrier_eV": 1.1, "interface_energy_J_per_m2": 2.05, "k_mesh": [6, 6, 1], "largest_force_eV_per_angstrom": 0.246, "relaxation_settled": true, "thickest_mixed_layer_angstrom": 0.0, "contact_atoms": 20, "contact_atoms_over_3.6_angstrom_from_the_semiconductors": 12, "structure_from_the_learned_potential": {"lattice_angstrom": [[5.035, 3.561, 0.0], [-5.035, 3.561, 0.0], [-3.775, -0.01, 28.488]], "species": ["Sc", "Sc", "Sc", "Sc", "Sc", "Sc", "C", "C", "C", "C", "C", "C", "C", "C", "C", "C", "C", "C", "C", "C", "C", "C", "C", "C", "C", "C", "C", "C", "C", "C", "C", "C", "C", "C", "C", "C", "C", "C", "C", "C", "C", "C", "C", "C", "C", "C", "C", "C", "C", "C", "C", "C", "C", "C", "C", "C", "C", "C", "C", "C", "C", "C", "C", "C", "C", "C", "C", "C", "C", "C", "C", "C", "C", "C", "C", "C", "C", "C", "C", "C", "C", "C", "C", "C", "C", "C", "C", "C", "C", "C", "C", "C", "C", "C", "C", "C", "C", "C", "C", "C", "C", "C", "Sc", "Sc", "Sc", "Sc", "Sc", "Sc", "Sc", "Sc", "Sc", "Sc", "Sc", "Sc", "Sc", "Sc"], "cartesian_positions_angstrom": [[1.246, 5.749, -11.213], [1.246, 2.189, -11.213], [-1.273, 2.379, -8.926], [-1.274, 5.941, -8.924], [1.24, 3.848, -8.445], [-3.794, 3.846, -8.444], [-0.027, 2.641, -6.934], [2.523, 2.642, -6.934], [-0.027, 6.202, -6.931], [-2.506, 2.637, -6.933], [1.249, 1.834, -6.899], [1.25, 5.396, -6.897], [-1.264, 1.77, -6.886], [-1.27, 5.339, -6.882], [3.77, 4.439, -5.673], [-3.782, 4.435, -5.682], [1.251, 4.434, -5.68], [-0.015, 3.563, -5.669], [2.521, 3.566, -5.672], [-0.017, 0.007, -5.669], [-1.26, 4.438, -5.674], [-2.511, 3.569, -5.675], [2.516, 2.67, -4.41], [-0.002, 6.23, -4.411], [-0.006, 2.667, -4.409], [-2.522, 2.674, -4.413], [-1.266, 1.779, -4.408], [1.258, 5.342, -4.41], [-1.26, 5.339, -4.408], [1.255, 1.78, -4.411], [-2.518, 3.561, -3.147], [1.259, 4.451, -3.147], [0.0, 0.0, -3.147], [-1.259, 4.451, -3.147], [0.0, 3.561, -3.147], [-1.259, 0.89, -3.147], [2.518, 3.561, -3.147], [1.259, 0.89, -3.147], [-1.259, 5.341, -1.888], [-2.518, 2.67, -1.888], [1.259, 1.78, -1.888], [0.0, 6.231, -1.888], [1.259, 5.341, -1.888], [0.0, 2.67, -1.888], [-1.259, 1.78, -1.888], [2.518, 2.67, -1.888], [0.0, 0.0, -0.629], [-1.259, 4.451, -0.629], [2.518, 3.561, -0.629], [1.259, 0.89, -0.629], [-2.518, 3.561, -0.629], [1.259, 4.451, -0.629], [0.0, 3.561, -0.629], [-1.259, 0.89, -0.629], [1.259, 1.78, 0.629], [0.0, 6.231, 0.629], [-1.259, 1.78, 0.629], [2.518, 2.67, 0.629], [-1.259, 5.341, 0.629], [-2.518, 2.67, 0.629], [1.259, 5.341, 0.629], [0.0, 2.67, 0.629], [2.518, 3.561, 1.888], [1.259, 0.89, 1.888], [0.0, 3.561, 1.888], [-1.259, 0.89, 1.888], [0.0, 0.0, 1.888], [-1.259, 4.451, 1.888], [-2.518, 3.561, 1.888], [1.259, 4.451, 1.888], [-1.259, 1.78, 3.147], [2.518, 2.67, 3.147], [1.259, 5.341, 3.147], [0.0, 2.67, 3.147], [1.259, 1.78, 3.147], [0.0, 6.231, 3.147], [-1.259, 5.341, 3.147], [-2.518, 2.67, 3.147], [-2.518, 3.559, 4.407], [2.518, 3.564, 4.402], [3.78, 4.449, 4.411], [-0.003, 3.566, 4.409], [-1.263, 4.455, 4.412], [0.005, 0.002, 4.408], [1.259, 4.45, 4.412], [-3.774, 4.457, 4.412], [-1.268, 1.788, 5.67], [1.271, 1.793, 5.674], [2.52, 2.663, 5.666], [-1.268, 5.352, 5.67], [1.266, 5.35, 5.668], [-2.52, 2.659, 5.67], [-0.0, 2.658, 5.68], [0.0, 6.221, 5.68], [2.513, 3.56, 6.877], [-2.516, 3.566, 6.874], [0.002, 3.613, 6.899], [-0.0, 0.059, 6.897], [-3.764, 4.423, 6.929], [1.27, 4.422, 6.926], [3.757, 4.421, 6.929], [-1.27, 4.421, 6.927], [-0.014, 2.057, 8.448], [-0.013, 5.62, 8.446], [-2.527, 4.151, 8.923], [2.506, 4.15, 8.924], [-0.008, 3.96, 11.213], [-0.008, 0.399, 11.213], [-2.524, 2.2, 11.77], [2.512, 2.2, 11.77], [-0.008, 5.748, 13.904], [-0.008, 2.187, 13.904], [-2.527, 3.967, 14.582], [2.509, 3.967, 14.582], [-0.01, 0.421, 16.707], [-0.01, 3.982, 16.707]]}, "structure_relaxed_in_r2scan": {"lattice_angstrom": [[5.035, 3.561, 0.0], [-5.035, 3.561, 0.0], [-3.792, 0.071, 28.654]], "species": ["Sc", "Sc", "Sc", "Sc", "Sc", "Sc", "C", "C", "C", "C", "C", "C", "C", "C", "C", "C", "C", "C", "C", "C", "C", "C", "C", "C", "C", "C", "C", "C", "C", "C", "C", "C", "C", "C", "C", "C", "C", "C", "C", "C", "C", "C", "C", "C", "C", "C", "C", "C", "C", "C", "C", "C", "C", "C", "C", "C", "C", "C", "C", "C", "C", "C", "C", "C", "C", "C", "C", "C", "C", "C", "C", "C", "C", "C", "C", "C", "C", "C", "C", "C", "C", "C", "C", "C", "C", "C", "C", "C", "C", "C", "C", "C", "C", "C", "C", "C", "C", "C", "C", "C", "C", "C", "Sc", "Sc", "Sc", "Sc", "Sc", "Sc", "Sc", "Sc", "Sc", "Sc", "Sc", "Sc", "Sc", "Sc"], "cartesian_positions_angstrom": [[1.252, 5.479, -11.163], [1.251, 1.919, -11.163], [-1.266, 2.269, -8.984], [-1.266, 5.828, -8.985], [1.251, 3.732, -8.361], [-3.785, 3.733, -8.362], [-0.031, 2.623, -6.893], [2.532, 2.621, -6.891], [-0.03, 6.183, -6.893], [-2.505, 2.623, -6.896], [1.249, 1.836, -6.908], [1.25, 5.398, -6.91], [-1.268, 1.793, -6.858], [-1.266, 5.351, -6.862], [3.774, 4.431, -5.675], [-3.78, 4.436, -5.672], [1.254, 4.44, -5.675], [-0.012, 3.572, -5.676], [2.521, 3.574, -5.672], [-0.011, 0.009, -5.672], [-1.263, 4.43, -5.679], [-2.513, 3.57, -5.676], [2.513, 2.666, -4.408], [-0.004, 6.224, -4.405], [-0.0, 2.671, -4.408], [-2.516, 2.669, -4.408], [-1.258, 1.783, -4.405], [1.26, 5.344, -4.409], [-1.265, 5.339, -4.408], [1.253, 1.781, -4.41], [-2.518, 3.561, -3.147], [1.259, 4.451, -3.147], [0.0, 0.0, -3.147], [-1.259, 4.451, -3.147], [0.0, 3.561, -3.147], [-1.259, 0.89, -3.147], [2.518, 3.561, -3.147], [1.259, 0.89, -3.147], [-1.259, 5.341, -1.888], [-2.518, 2.67, -1.888], [1.259, 1.78, -1.888], [0.0, 6.231, -1.888], [1.259, 5.341, -1.888], [0.0, 2.67, -1.888], [-1.259, 1.78, -1.888], [2.518, 2.67, -1.888], [0.0, 0.0, -0.629], [-1.259, 4.451, -0.629], [2.518, 3.561, -0.629], [1.259, 0.89, -0.629], [-2.518, 3.561, -0.629], [1.259, 4.451, -0.629], [0.0, 3.561, -0.629], [-1.259, 0.89, -0.629], [1.259, 1.78, 0.629], [0.0, 6.231, 0.629], [-1.259, 1.78, 0.629], [2.518, 2.67, 0.629], [-1.259, 5.341, 0.629], [-2.518, 2.67, 0.629], [1.259, 5.341, 0.629], [0.0, 2.67, 0.629], [2.518, 3.561, 1.888], [1.259, 0.89, 1.888], [0.0, 3.561, 1.888], [-1.259, 0.89, 1.888], [0.0, 0.0, 1.888], [-1.259, 4.451, 1.888], [-2.518, 3.561, 1.888], [1.259, 4.451, 1.888], [-1.259, 1.78, 3.147], [2.518, 2.67, 3.147], [1.259, 5.341, 3.147], [0.0, 2.67, 3.147], [1.259, 1.78, 3.147], [0.0, 6.231, 3.147], [-1.259, 5.341, 3.147], [-2.518, 2.67, 3.147], [-2.52, 3.564, 4.403], [2.521, 3.567, 4.403], [3.779, 4.451, 4.407], [-0.004, 3.565, 4.41], [-1.264, 4.448, 4.406], [0.003, 0.007, 4.408], [1.26, 4.444, 4.404], [-3.773, 4.451, 4.407], [-1.27, 1.796, 5.672], [1.27, 1.795, 5.672], [2.52, 2.655, 5.673], [-1.265, 5.356, 5.669], [1.262, 5.352, 5.669], [-2.523, 2.652, 5.671], [0.002, 2.658, 5.671], [-0.0, 6.224, 5.67], [2.516, 3.583, 6.858], [-2.523, 3.573, 6.861], [-0.008, 3.624, 6.901], [0.001, 0.062, 6.903], [-3.756, 4.41, 6.892], [1.274, 4.406, 6.891], [3.755, 4.408, 6.892], [-1.29, 4.408, 6.89], [-0.01, 1.969, 8.344], [-0.013, 5.528, 8.344], [-2.532, 4.09, 9.0], [2.504, 4.092, 8.999], [-0.017, 3.666, 11.132], [-0.016, 0.105, 11.131], [-2.537, 1.99, 11.887], [2.498, 1.99, 11.887], [-0.021, 5.539, 13.948], [-0.021, 1.978, 13.948], [-2.54, 3.767, 14.708], [2.496, 3.767, 14.708], [-0.023, 0.26, 16.768], [-0.023, 3.82, 16.769]]}}], "notes_on_the_results": {"notes": ["in 1 of its 2 cells the two crystals have mixed, so the interface isn't abrupt: the barrier there is that of the mixed layer found, and not of the contact's own crystal and face, and the interface energy includes the heat of that reaction, as far as this thin cell and short search let it go"]}, "run_times": ["structure search with the learned potential PET-MAD, 2 runs (116 to 175 atoms): 1,057 to 1,503 s each on 16 vCPUs (AMD EPYC).", "r²SCAN relaxation in our DFT code, 2 runs (116 to 175 atoms): 294 to 386 s each on 16 vCPUs (Intel Xeon).", "r²SCAN single point in our DFT code (175 atoms): 534 s on 16 vCPUs (AMD EPYC).", "r²SCAN single point in our DFT code (116 atoms): 111 s on 16 vCPUs (AMD EPYC)."]}